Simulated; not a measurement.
{"formula": "Sc3HfZr2", "space_group": "Pmmn", "property": "optical response and colour of a metal", "method": {"name": "r²SCAN", "program": "dft", "known_error": "In our tests on 21 metals, its reflectance near 633 nm missed the measured one by 4 percentage points in the median, but by 19 to 28 in copper, TiN and AuAl₂, and in an earlier test by 38 in VN."}, "notes": ["The spectrum is that of independent particles, without local fields or spin–orbit coupling. The free electrons' damping isn't calculated, but taken as 0.1 eV. The transitions between bands are smeared by 0.1 eV, and their lifetimes, which would smooth peaks and dips, are left out.", "A reflectance is a flat surface's at normal incidence, and the colour is that of its mirror reflection in daylight. They and ε are means over polarisations. The film is free-standing and has that mean ε, and the sunlight is AM1.5G. The sphere is far smaller than the wavelength, and a value for a range is a mean over photon energy.", "The lowest plasmon is taken as the first energy at which ε₁ rises through zero with an ε₂ under 2, or under 5 if that zero is sharp. The strongest peak of energy loss can lie far higher. Over 8 eV ε₁ often grazes zero, so the plasmon can be many eV wide, and another zero could have counted. Its energy hasn't been tested against measurement."], "values": {"unscreened_plasma_energy_of_free_electrons_eV": 2.94, "least_unscreened_plasma_energy_over_polarisations_eV": 2.49, "polarisation_of_plasmon_and_onset": "along b", "lowest_plasmon_eV": 14.77, "interband_onset_eV": null, "reflectance_percent": {"450 nm": 47, "550 nm": 53, "633 nm": 58, "650 nm": 59}, "permittivity_at_633_nm": {"ε1": -6.0, "ε2": 16}, "interband_ε2": {"0.5 eV": 77, "0.75 eV": 63, "1 eV": 44, "1.25 eV": 33, "1.5 eV": 24, "2 eV": 15, "3 eV": 12, "5 eV": 5.8}, "plasmonic_quality_−ε1/ε2_at_633_nm": 0.38, "colour_CIELAB": {"L*": 78, "a*": 2, "b*": 6, "C*": 6}, "sunlight_absorbed_by_an_opaque_piece_percent": 39, "daylight_through_a_10_nm_film_percent": 32, "width_of_hyperbolic_range_eV": 0.0, "absorption_of_a_small_sphere_in_water_um2_per_um3": {"400 to 700 nm": 20, "700 to 1350 nm": 5.0}, "mean_interband_ε2_from_800_to_2500_nm": 46}, "structure": {"origin_choice": 2, "cell": {"a": 4.496, "b": 9.736, "c": 6.532}, "sites": [["Sc", "2a", 0.25, 0.25, 0.1338], ["Sc", "4e", 0.25, 0.5846, 0.1366], ["Hf", "2a", 0.25, 0.25, 0.6129], ["Zr", "4e", 0.25, 0.5834, 0.6127]], "relaxed_in": "r²SCAN", "starting_structure": "a calculated one from the Alexandria database"}, "ground_state": {"method": "r²SCAN", "program": "dft", "energy_above_hull_meV_per_atom": 82, "magnetic_order": "none"}, "notes_on_the_results": {"notes": ["The free electrons' plasma energy is 2.94 eV (2.8 along a, 3.4 along b and 2.5 along c). The plasmon is given for light polarised along b, where the crystal conducts best. That polarisation's ε₁ first rises through zero at 7.16 eV, but with an ε₂ of 2.7 that is too damped to count as a plasmon. With such a loss a zero counts only if its width is under a fifth of its energy, and this one's width is 2.65 eV. The lowest zero that is sharp, or has little loss, is the plasmon at 14.77 eV. By axis, the lowest plasmons are: 7.09 eV (a zero at 2.50 eV is too damped) along a, none under 8 eV (a zero at 7.16 eV is too damped) along b and 6.97 eV (a zero at 0.45 eV is too damped) along c.", "For light polarised along b, the ε₂ of the transitions between bands is already over 1 at 0.3 eV, the lowest energy that is looked at, so no onset is given. A clear window, in which it stays under 1 just above the plasmon, is looked for only where the plasmon lies under 5 eV.", "At 633 nm, depending on the polarisation, it reflects 54% along a, 59% along b and 62% along c, a contrast of 8 points.", "The absorption of a small sphere of it in water has no strong, clear peak between 0.5 and 5 eV, but rises to 93 μm² per μm³ by 5 eV. The sphere's plasmon needs ε₁ near −3.5 and a small ε₂.", "From 2.51 eV to 2.76 eV, ε₁ is negative for one polarisation and positive for another, and that is the widest of several such stretches. But to count as hyperbolic it has to be larger in size than ε₂ in both, and no such range is 0.05 eV wide. Within that stretch it comes nearest at 2.64 eV, where ε is 0.68 + 13i along a, −1.0 + 12i along b and −1.9 + 11i along c."]}, "run_times": {"this_property": ["r²SCAN single point with independent-particle optics (12 atoms, 210 k-points, 105-point k-mesh for the optics, 226 bands, k·p interpolation between the k-points): 2.0 min on 4 vCPUs (AMD EPYC)."]}}